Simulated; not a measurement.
{"formula": "RbMn(CN)3", "space_group": "P2_1/c", "property": "band gap", "method": {"name": "HSE06, without phonons or spin–orbit coupling", "program": "dft", "known_error": "In our tests on 44 magnetic insulators of 3d metals, HSE06 missed the measured gap, mostly an edge of absorption, by 0.7 eV on average, and was usually too wide."}, "notes": ["The least direct gap is taken within one spin.", "HSE06 can hold up moments and open a false gap in a compound that is really a metal, as many with one d electron or a mixed valence are.", "Coordinates of k are in the reciprocal axes of the conventional cell.", "The remaining notes are on the crystal's structure and ground state.", "r²SCAN can choose the wrong magnetic order, or give one to a crystal that really has none."], "values": {"band_gap_eV": 2.07, "gap_type": "indirect", "valence_top_at": "Γ", "conduction_bottom_at": "zone-boundary point k = (0.5, 0, 0)", "least_direct_gap_eV": 2.24, "least_direct_gap_at": "Γ"}, "structure": {"cell": {"a": 6.989, "b": 7.459, "c": 12.346, "beta": 123.81}, "sites": [["Rb", "4e", 0.2272, 0.0632, 0.7471], ["Mn", "2a", 0, 0, 0], ["Mn", "2d", 0.5, 0, 0.5], ["C", "4e", 0.2548, 0.1528, 0.4731], ["C", "4e", 0.3227, 0.7152, 0.9719], ["C", "4e", 0.3644, 0.0103, 0.3151], ["N", "4e", 0.1074, 0.2475, 0.4575], ["N", "4e", 0.2154, 0.6546, 0.4547], ["N", "4e", 0.2849, 0.0204, 0.203]], "relaxed_in": "r²SCAN", "starting_structure": "a measured one from the Crystallography Open Database"}, "ground_state": {"method": "r²SCAN", "program": "dft", "energy_above_hull_meV_per_atom": 114, "band_gap_eV": 0.36, "magnetic_order": "ferrimagnetic"}, "notes_on_the_results": {"notes": ["Both edges belong to the majority spin."]}, "run_times": {"this_property": ["HSE06 single point with band energies (32 atoms, 18 k-points, bands at 7 k-points, spin-polarised): 2.5 min on 16 vCPUs (AMD EPYC)."]}}